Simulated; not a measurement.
{"formula": "GaNbVO6", "space_group": "P4_2nm", "property": "Bader charges", "method": {"name": "r²SCAN+U (U = 1 eV on V), with Bader's analysis of the density", "program": "our DFT code", "known_error": "In our tests on over 100 crystals, our DFT code's and VASP's mean charges of an element differed by 0.01 e in the median, and by about 0.3 e at most, in perchlorates, where our DFT code's match a calculation with all the electrons."}, "notes": ["A Bader charge is not an oxidation state: in a salt it's usually smaller, and in an alloy it also counts how the atoms share the space.", "Our own script averages the atoms' charges, and gives any maximum of the density on a bond between two like atoms of a non-metal or metalloid to those atoms.", "The remaining notes are on the crystal's structure and ground state.", "r²SCAN+U can choose the wrong magnetic order, or give one to a crystal that really has none.", "A U can give moments to a compound with one d electron that really has none, as it does the metal SrVO₃, and VO₂, whose ions really pair."], "values": {"mean_charges_e": {"Ga": 2.05, "Nb": 2.92, "V": 2.26, "O": -1.2}, "mean_basin_volumes_Å3": {"Ga": 6.9, "Nb": 8.8, "V": 6.9, "O": 11.9}}, "structure": {"cell": {"a": 4.574, "c": 9.017}, "sites": [["Ga", "2a", 0, 0, 0], ["Nb", "2a", 0, 0, 0.3384], ["V", "2a", 0, 0, 0.6692], ["O", "4c", 0.194, 0.194, 0.8304], ["O", "4c", 0.1981, 0.1981, 0.4992], ["O", "4c", 0.2065, 0.2065, 0.1662]], "relaxed_in": "r²SCAN+U (U = 1 eV on V)", "starting_structure": "a calculated one from the Alexandria database"}, "ground_state": {"method": "r²SCAN+U", "program": "our DFT code", "energy_above_hull_meV_per_atom": 31, "magnetic_order": "antiferromagnetic"}, "run_times": {"this_property": ["Our DFT code, r²SCAN+U single point with Bader charges (36 atoms, 100 k-points, spin-polarised): 40 s on 16 vCPUs (AMD EPYC)."]}}